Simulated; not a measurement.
{"formula": "Sr2Pd3CuGe4", "space_group": "P-4m2", "property": "optical response and colour of a metal", "method": {"name": "r²SCAN", "program": "dft", "known_error": "In our tests on 21 metals, its reflectance near 633 nm missed the measured one by 4 percentage points in the median, but by 19 to 28 in copper, TiN and AuAl₂, and in an earlier test by 38 in VN."}, "notes": ["The spectrum is that of independent particles, without local fields or spin–orbit coupling. The free electrons' damping isn't calculated, but taken as 0.1 eV. The transitions between bands are smeared by 0.1 eV, and their lifetimes, which would smooth peaks and dips, are left out.", "A reflectance is a flat surface's at normal incidence, and the colour is that of its mirror reflection in daylight. They and ε are means over polarisations. The film is free-standing and has that mean ε, and the sunlight is AM1.5G. The sphere is far smaller than the wavelength, and a value for a range is a mean over photon energy.", "The lowest plasmon is taken as the first energy at which ε₁ rises through zero with an ε₂ under 2, or under 5 if that zero is sharp. The strongest peak of energy loss can lie far higher. Over 8 eV ε₁ often grazes zero, so the plasmon can be many eV wide, and another zero could have counted. Its energy hasn't been tested against measurement."], "values": {"unscreened_plasma_energy_of_free_electrons_eV": 4.97, "least_unscreened_plasma_energy_over_polarisations_eV": 3.32, "polarisation_of_plasmon_and_onset": "across c", "lowest_plasmon_eV": 12.92, "interband_onset_eV": null, "reflectance_percent": {"450 nm": 43, "550 nm": 66, "633 nm": 70, "650 nm": 71}, "permittivity_at_633_nm": {"ε1": -11, "ε2": 10}, "interband_ε2": {"0.5 eV": 69, "0.75 eV": 47, "1 eV": 31, "1.25 eV": 22, "1.5 eV": 19, "2 eV": 9.5, "3 eV": 5.0, "5 eV": 7.2}, "plasmonic_quality_−ε1/ε2_at_633_nm": 1.1, "colour_CIELAB": {"L*": 85, "a*": -4, "b*": 20, "C*": 20}, "sunlight_absorbed_by_an_opaque_piece_percent": 32, "daylight_through_a_10_nm_film_percent": 44, "width_of_hyperbolic_range_eV": 0.0, "absorption_of_a_small_sphere_in_water_um2_per_um3": {"400 to 700 nm": 36, "700 to 1350 nm": 4.5}, "mean_interband_ε2_from_800_to_2500_nm": 35}, "structure": {"cell": {"a": 4.374, "c": 10.206}, "sites": [["Sr", "2g", 0, 0.5, 0.2493], ["Pd", "1a", 0, 0, 0], ["Pd", "2g", 0, 0.5, 0.628], ["Cu", "1b", 0.5, 0.5, 0], ["Ge", "1c", 0.5, 0.5, 0.5], ["Ge", "1d", 0, 0, 0.5], ["Ge", "2g", 0, 0.5, 0.8789]], "relaxed_in": "r²SCAN", "starting_structure": "a calculated one from the Alexandria database"}, "ground_state": {"method": "r²SCAN", "program": "dft", "energy_above_hull_meV_per_atom": 37, "magnetic_order": "none"}, "notes_on_the_results": {"notes": ["The free electrons' plasma energy is 4.97 eV (5.6 across c and 3.3 along c). The plasmon is given for light polarised across c, where the crystal conducts best. That polarisation's ε₁ first rises through zero at 2.88 eV, but with an ε₂ of 5.5 that is too damped to count as a plasmon. The lowest zero that is sharp, or has little loss, is the plasmon at 12.92 eV.", "Up to 8 eV, the mean ε₂ of the transitions between bands has a local peak of 7.4 at 5.1 eV. For light polarised across c, the ε₂ of the transitions between bands is already over 1 at 0.3 eV, the lowest energy that is looked at, so no onset is given. A clear window, in which it stays under 1 just above the plasmon, is looked for only where the plasmon lies under 5 eV.", "Between 0.5 and 5 eV, a small sphere of it in water absorbs with its most prominent peak at 2.72 eV, where its cross-section for each volume is 61 μm² per μm³ and ε is −4.0 + 3.5i for the polarisation that absorbs most. The sphere's plasmon needs ε₁ near −3.5 and a small ε₂.", "From 3.27 eV to 3.50 eV, ε₁ is negative for one polarisation and positive for another, and that is the widest of several such stretches. But to count as hyperbolic it has to be larger in size than ε₂ in both, and no such range is 0.05 eV wide. Within that stretch it comes nearest at 3.40 eV, where ε is −0.17 + 6.6i across c and 1.5 + 3.9i along c."]}, "run_times": {"this_property": ["r²SCAN single point with independent-particle optics (10 atoms, 294 k-points, 147-point k-mesh for the optics, 160 bands, k·p interpolation between the k-points): 50 s on 4 vCPUs (AMD EPYC)."]}}